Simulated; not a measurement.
{"formula": "Cu2SiSe3", "space_group": "Imm2", "property": "Bader charges", "method": {"name": "r²SCAN, with Bader's analysis of the density", "program": "our DFT code", "known_error": "In our tests on over 100 crystals, our DFT code's and VASP's mean charges of an element differed by 0.01 e in the median, and by about 0.3 e at most, in perchlorates, where our DFT code's match a calculation with all the electrons."}, "notes": ["Sites are numbered by element in the order of the structure's list, and are given only where an element's atoms differ by 0.05 e or more.", "A Bader charge is not an oxidation state: in a salt it's usually smaller, and in an alloy it also counts how the atoms share the space.", "Our own script averages the atoms' charges, and gives any maximum of the density on a bond between two like atoms of a non-metal or metalloid to those atoms.", "Electrons between the atoms, as in an electride, count as an atom's unless the density has a maximum there.", "The remaining notes are on the crystal's structure and ground state.", "r²SCAN puts Cu's and Ag's filled d levels too high, so such a compound's gap is typically 0.6 to 1.1 eV too narrow, and can close."], "values": {"mean_charges_e": {"Cu": 0.42, "Si": 1.88, "Se": -0.91}, "charges_of_unlike_sites_e": {"Se1": -0.86, "Se2": -0.93}, "mean_basin_volumes_Å3": {"Cu": 14.9, "Si": 10.7, "Se": 27.9}}, "structure": {"cell": {"a": 3.888, "b": 11.549, "c": 5.536}, "sites": [["Cu", "4d", 0, 0.3357, 0], ["Si", "2a", 0, 0, 0.034], ["Se", "2b", 0, 0.5, 0.2715], ["Se", "4d", 0, 0.1655, 0.2514]], "relaxed_in": "r²SCAN", "starting_structure": "a calculated one from the Open Quantum Materials Database"}, "ground_state": {"method": "r²SCAN", "program": "our DFT code", "energy_above_hull_meV_per_atom": 27, "magnetic_order": "none"}, "notes_on_the_results": {"notes": ["The remaining notes are on the crystal's structure and ground state.", "Another structure of this formula, one from the Materials Project in space group Cc, lies 8 meV per atom below the crystal."]}, "run_times": {"this_property": ["Our DFT code, r²SCAN single point with Bader charges (6 atoms, 960 k-points): 44 s on 4 vCPUs (AMD EPYC)."]}}